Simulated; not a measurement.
{"formula": "Mg6CrO8", "space_group": "Fm-3m", "property": "phonon spectrum", "method": {"name": "harmonic phonons by finite displacements in r²SCAN+U", "program": "Our DFT code for the forces and phonopy 4.13 for the interpolation, with our own scripts for the force constants and sums", "known_error": "In our tests of r²SCAN, 11 of 136 crystals with a measured structure had an imaginary mode, and in 7 crystals whose lowest mode was at 20i to 73i cm⁻¹, VASP's lay within 9 cm⁻¹ of it."}, "notes": ["The force constants are from frozen waves at 4 distinct wavevectors, on a superlattice that is at least 11 Å across.", "Its magnetic state has less symmetry than its space group, as has any distortion that comes with it, which can split modes, and where it makes two kinds of one named point, the softer is listed.", "The LO–TO splitting is from Born charges and ε∞ found by perturbation theory in our DFT code with PBEsol+U, on the crystal as relaxed in PBEsol+U, with a U of 2.8 eV on Cr, so the longitudinal modes and the highest frequency are less sure than the rest.", "The optical frequencies at Γ are without the shift of the longitudinal modes.", "The zone's boundary is listed only where a wave doubles the cell.", "The dispersion's lines are in the reciprocal axes of the conventional cell, and run from Γ up to the wave that doubles the primitive cell. A point with * is interpolated, which is least sure for the lowest branches, and can make a real mode imaginary. At ζ = 0 the longitudinal modes have their shift for that direction. The moments make some equivalent directions unlike. Each line is only one of those, and its indices don't say which.", "A negative frequency is an imaginary one.", "The remaining notes are on the crystal's structure and ground state.", "r²SCAN+U can choose the wrong magnetic order, or give one to a crystal that really has none."], "caution": "Some of these results are doubtful; see the notes after them.", "values": {"has_imaginary_modes": true, "most_imaginary_frequency_cm-1": -142, "most_imaginary_at": "X", "highest_frequency_cm-1": 714, "optical_frequencies_at_gamma_cm-1": [209, 209, 213, 237, 251, 251, 291, 291, 303, 303, 303, 327, 327, 357, 357, 360, 361, 361, 363, 387, 387, 387, 412, 414, 414, 444, 444, 448, 448, 448, 470, 538, 551, 551, 558, 580, 583, 583, 586, 595, 595, 643], "highest_longitudinal_frequency_at_gamma_cm-1": 705, "frequencies_at_zone_boundary_cm-1": {"X": [-142, 176, 185, 189, 194, 199, 247, 254, 259, 263, 281, 308, 309, 332, 358, 363, 368, 370, 373, 378, 385, 390, 391, 398, 405, 408, 430, 434, 458, 469, 470, 471, 472, 497, 503, 516, 517, 525, 530, 593, 603, 615, 622, 630, 652], "L": [108, 127, 141, 142, 205, 227, 236, 244, 245, 256, 282, 301, 317, 318, 345, 346, 360, 380, 383, 384, 385, 389, 418, 418, 427, 431, 434, 438, 444, 449, 459, 460, 461, 472, 492, 514, 516, 556, 557, 567, 569, 570, 618, 667, 714]}, "dispersion_cm-1": {"(ζ, 0, 0)": {"ζ = 0": [0, 0, 0, 209, 209, 213, 237, 251, 251, 291, 291, 303, 303, 303, 327, 327, 357, 357, 360, 361, 363, 377, 387, 387, 387, 413, 415, 441, 444, 445, 448, 448, 470, 537, 549, 551, 557, 558, 580, 583, 583, 588, 595, 643, 700], "ζ = 1/2*": [100, 109, 137, 153, 215, 220, 225, 241, 246, 258, 286, 303, 311, 311, 330, 353, 353, 361, 364, 370, 382, 392, 396, 417, 421, 422, 427, 443, 446, 449, 452, 460, 473, 493, 521, 530, 533, 542, 546, 563, 602, 610, 617, 649, 681], "ζ = 1": [-142, 176, 185, 189, 194, 199, 247, 254, 259, 263, 281, 308, 309, 332, 358, 363, 368, 370, 373, 378, 385, 390, 391, 398, 405, 408, 430, 434, 458, 469, 470, 471, 472, 497, 503, 516, 517, 525, 530, 593, 603, 615, 622, 630, 652]}, "(ζ, ζ, 0)": {"ζ = 0": [0, 0, 0, 209, 209, 213, 238, 251, 251, 291, 291, 303, 303, 303, 327, 327, 357, 357, 361, 361, 363, 377, 387, 387, 387, 414, 415, 443, 444, 445, 448, 448, 470, 537, 550, 551, 556, 558, 580, 583, 583, 591, 595, 643, 694], "ζ = 1/2*": [99, 139, 161, 162, 203, 220, 221, 234, 255, 273, 291, 298, 298, 311, 339, 342, 383, 384, 385, 385, 392, 394, 402, 405, 415, 420, 430, 436, 439, 442, 456, 459, 463, 474, 516, 522, 525, 541, 549, 559, 575, 594, 636, 652, 692], "ζ = 1": [-142, 176, 185, 189, 194, 199, 247, 254, 259, 263, 281, 308, 309, 332, 358, 363, 368, 370, 373, 378, 385, 390, 391, 398, 405, 408, 430, 434, 458, 469, 470, 471, 472, 497, 503, 516, 517, 525, 530, 593, 603, 615, 622, 630, 652]}, "(ζ, ζ, ζ)": {"ζ = 0": [0, 0, 0, 209, 209, 213, 237, 251, 251, 291, 291, 303, 303, 303, 327, 327, 357, 357, 360, 361, 363, 377, 387, 387, 387, 413, 415, 440, 444, 445, 448, 448, 470, 538, 548, 551, 557, 558, 580, 583, 583, 587, 595, 643, 703], "ζ = 1/4*": [77, 83, 153, 185, 188, 207, 228, 235, 266, 269, 272, 299, 303, 303, 334, 340, 369, 372, 377, 380, 387, 390, 394, 398, 413, 419, 419, 437, 440, 441, 447, 457, 475, 495, 525, 537, 550, 551, 554, 554, 587, 592, 617, 653, 708], "ζ = 1/2": [108, 127, 141, 142, 205, 227, 236, 244, 245, 256, 282, 301, 317, 318, 345, 346, 360, 380, 383, 384, 385, 389, 418, 418, 427, 431, 434, 438, 444, 449, 459, 460, 461, 472, 492, 514, 516, 556, 557, 567, 569, 570, 618, 667, 714]}}, "density_of_states": {"bin_width_cm-1": 40, "percent_of_modes": [0, 1, 1, 3, 4, 8, 6, 8, 5, 14, 12, 13, 5, 8, 5, 4, 3, 2], "percent_imaginary": 0.6}, "mean_frequency_cm-1": null, "zero_point_energy_meV_per_atom": null, "vibrational_entropy_J_per_K_mol_atoms": null, "isochoric_heat_capacity_J_per_K_mol_atoms": null}, "structure": {"cell": {"a": 8.378}, "sites": [["Mg", "24d", 0, 0.25, 0.25], ["Cr", "4a", 0, 0, 0], ["O", "8c", 0.25, 0.25, 0.25], ["O", "24e", 0.2294, 0, 0]], "relaxed_in": "r²SCAN+U (U = 1 eV on Cr)", "starting_structure": "a calculated one from the Alexandria database"}, "ground_state": {"method": "r²SCAN+U", "program": "our DFT code", "energy_above_hull_meV_per_atom": 26, "magnetic_order": "ferromagnetic", "kind_of_order_is_decided_in_this_method": false}, "notes_on_the_results": {"notes": ["There are imaginary modes at 1 of the 4 wavevectors that were calculated. The lowest calculated mode is 142i cm⁻¹ at X. It has 60% of its kinetic energy on O and 40% on Mg. O moves furthest. So the crystal would distort at 0 K, unless zero-point motion prevents it. Heat can make such a structure stable, which harmonic phonons can't show.", "The sums over the modes don't count as values, since they need every mode to be real. With every imaginary mode, which is 0.6% of all, taken as a real one of the same size, the sums over the zone give a mean frequency of 395 cm⁻¹, a zero-point energy of 73.4 meV per atom, and at 298 K an entropy of 14.7 and a heat capacity of 18.3 J/(K·mol of atoms).", "The forces are those of its calculated ferromagnetic order at 0 K.", "Its d or f orbitals are ordered, and how its modes split depends on which of their states the search found.", "The remaining notes are on the crystal's structure and ground state.", "The magnetic order is undecided, since the lowest states are too close to rank with confidence.", "The gap depends on the order: in r²SCAN+U and on the same k-points, another state, with opposed spins and no net moment, has a gap that is 0.12 eV wider.", "In our tests on oxides of tetravalent or pentavalent Cr, so narrow a gap in r²SCAN with a U was typically a quarter of HSE06's. So it may be several times too narrow, though the only one that we could set against measurement was too wide."]}, "run_times": {"this_property": ["Our DFT code, r²SCAN+U single point, 50 runs (spin-polarised): from 21 s (15 atoms, 8×8×8 k-mesh) to 5.0 min (30 atoms, 256 k-points) on 16 vCPUs, summing to 2.0 h.", "Our DFT code, PBEsol+U single point, 5 runs (15 atoms, spin-polarised): from 5 s (50 k-points, light settings) to 17 s (400 k-points) on 4 vCPUs (AMD EPYC), summing to 47 s.", "Our DFT code, PBEsol+U search for the lowest filling of the orbitals, 2 runs (15 atoms, 16 k-points, spin-polarised, light settings): 4 to 14 s each on 4 vCPUs (AMD EPYC).", "Our DFT code, PBEsol+U relaxation, 2 runs (15 atoms, spin-polarised): 8 s (5×5×5 k-mesh, 5 steps) and 11 s (7×7×7 k-mesh, 2 steps) on 16 vCPUs (AMD EPYC).", "Our DFT code, PBEsol+U single point with band energies (15 atoms, 7×7×7 k-mesh, bands at 104 k-points, spin-polarised): 12 s on 16 vCPUs (AMD EPYC).", "Our DFT code, PBEsol+U single point with band energies (15 atoms, 7×7×7 k-mesh, bands at 27 k-points, spin-polarised): 20 s on 4 vCPUs (AMD EPYC).", "Our DFT code, PBEsol+U DFPT permittivity and Born charges with their ground state (15 atoms, 196 k-points, further k-points of its own for the field's response, spin-polarised): 29 s on 16 vCPUs (AMD EPYC).", "phonopy, phonon spectrum and thermal properties from given force constants (15 atoms): 5 s on 4 vCPUs (AMD EPYC).", "phonopy, phonon density of states from given force constants (15 atoms): 3 s on 4 vCPUs (AMD EPYC).", "phonopy, phonon dispersion from given force constants (15 atoms): 2 s on 4 vCPUs (AMD EPYC).", "Together these used 32 vCPU-hours."]}}